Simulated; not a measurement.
{"formula": "Nb5Al2C3", "space_group": "R-3m", "property": "relaxed structure and formation energy", "method": {"name": "r²SCAN", "program": "dft", "known_error": "On alloys and other crystals with few anions or none in our tests, it missed measured formation enthalpies by 0.05 eV per atom and volumes by 1.5% on average. Its competing phases and elements may have used any of our builds. Put on one zero, their energies agreed within 0.13 meV per atom in nine of ten, but about one magnetic run in fifty ended in another state."}, "notes": ["A learned potential took the relaxation's first steps, and DFT finished it. No distortion of lower symmetry was looked for, except any that an order of spins or orbitals brings, so the crystal may be unstable against one.", "The hull is built from a list of measured and predicted phases of these elements, in the same method. Most of those were relaxed by a learned potential and then loosely by DFT, which in a few left the potential's cell as it was.", "In our tests the cohesive energies of 22 transition metals missed by 0.4 eV per atom on average, and a compound carries its elements' errors in proportion.", "The states at the Fermi level are averaged over about 0.1 eV.", "A label such as Nb1 counts that element's sites, in the structure's order.", "The formation energy is relative to bcc Nb, fcc Al and graphite.", "Our list of phases has no other structure of this formula, so none was compared."], "structure": {"cell": {"a": 3.11, "c": 49.724}, "sites": [["Nb", "3a", 0, 0, 0], ["Nb", "6c", 0, 0, 0.1917], ["Nb", "6c", 0, 0, 0.2817], ["Al", "6c", 0, 0, 0.0966], ["C", "3b", 0, 0, 0.5], ["C", "6c", 0, 0, 0.3599]], "relaxed_in": "r²SCAN", "before_relaxation": {"source": "a calculated one, made by putting other elements into a structure from the Materials Project or the Crystallography Open Database and relaxing it with the learned potential PET-OMat", "space_group": "R-3m", "cell": {"a": 3.148, "c": 49.493}, "sites": [["Nb", "3a", 0, 0, 0], ["Nb", "6c", 0, 0, 0.1916], ["Nb", "6c", 0, 0, 0.2821], ["Al", "6c", 0, 0, 0.0964], ["C", "3b", 0, 0, 0.5], ["C", "6c", 0, 0, 0.3605]]}}, "values": {"formation_energy_eV_per_atom": -0.624, "energy_above_hull_meV_per_atom": 1, "cohesive_energy_eV_per_atom": 6.84, "band_gap_eV": 0.0, "states_at_fermi_level_per_eV_per_atom": 0.29, "unenhanced_sommerfeld_coefficient_mJ_per_K2_per_mol_of_atoms": 0.69, "density_g_per_cm3": 6.63, "volume_Å3_per_atom": 13.88, "magnetic_order": "none", "dimensions_of_bonding": 3, "is_polar": false, "nearest_neighbours_Å": {"Nb–C": 2.18, "Nb–Al": 2.87}, "neighbours": {"Nb1": "6 C at 2.23 Å and 12 Nb (6 at 3.11 and 6 at 3.13 Å) [NbC₆ octahedron]", "Nb2": "3 C at 2.19 Å, 3 Al at 2.87 Å and 9 Nb (3 at 3.07 and 6 at 3.11 Å)", "Nb3": "3 C at 2.18 Å, 3 Al at 2.87 Å and 9 Nb (6 at 3.11 and 3 at 3.13 Å)", "Al": "6 Nb at 2.87 Å and 6 Al at 3.11 Å [anticuboctahedron]", "C1": "6 Nb at 2.19 Å [CNb₆ octahedron]", "C2": "6 Nb (3 at 2.18 and 3 at 2.23 Å) [CNb₆ octahedron]"}, "lowest_mixture_of_other_formulas": [{"formula": "Nb6C5", "space_group": "P3_112", "share_of_atoms": 0.518, "formation_energy_eV_per_atom": -0.702, "structure_is_by_analogy": true}, {"formula": "Nb3Al2C", "space_group": "P4_132", "share_of_atoms": 0.388, "formation_energy_eV_per_atom": -0.555, "structure_is_from": "the Materials Project"}, {"formula": "NbAl3", "space_group": "I4/mmm", "share_of_atoms": 0.094, "formation_energy_eV_per_atom": -0.481, "structure_is_from": "the Materials Project"}], "energy_above_that_mixture_meV_per_atom": 1}, "notes_on_the_results": {"notes": ["Through its 6 C, Nb1 shares edges with 12 Nb, and corners with 6 Nb (Nb–C–Nb 178°). Through their 3 C, Nb2 and Nb3 each share edges with 3 Nb, and corners with 9 Nb (Nb–C–Nb 91 to 180°). That count leaves out Al.", "No lower state came from starting with parallel spins."]}, "run_times": {"relaxation_and_ground_state": ["The learned potential PET-MAD, first guess at the structure, which DFT may not use (10 atoms): 14 s on 4 vCPUs (AMD EPYC).", "r²SCAN single point, 5 runs (10 atoms): from 7 s (242 k-points, light settings) to 11 s (242 k-points, spin-polarised, light settings) on 4 vCPUs (AMD EPYC), summing to 45 s.", "r²SCAN relaxation (10 atoms, 361 k-points, 5 steps): 6 s on 16 vCPUs (AMD EPYC).", "r²SCAN single point with band energies (10 atoms, 338 k-points, bands at 179 k-points): 10 s on 16 vCPUs (AMD EPYC).", "Together these used 8.2 vCPU-minutes."]}}